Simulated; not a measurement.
{"material": "amorphous Ir₃₉Ti₃₃Zr₂₈", "nominal_atomic_percent": {"Ir": 39.0, "Ti": 33.0, "Zr": 28.0}, "how_its_cells_were_made": "The learned potential PET-MAD-S 1.6 cooled 6 melts of about 100 atoms (starting temperature 2300 to 2700 K) at 18 to 21 K/ps, with its pressure corrected to DFT's, to 45% of their starting temperature, and then to 300 K in a few ps. VASP, in r²SCAN at one k-point, without spin, then relaxed each glass's atoms and volume at 0 K. So fast a quench leaves more disorder than a real glass has, and the composition may really crystallise or unmix.", "cell": "Number 3 of 6. One cell's values scatter about the glass's.", "atoms_in_the_cell": {"Ir": 38, "Ti": 32, "Zr": 27}, "structure": {"method": "A learned potential's quench, relaxed in r²SCAN by VASP.", "cubic_cell_side_angstrom": 11.952, "positions_angstrom": {"Ir": [[1.42, 7.27, 1.15], [3.14, 6.85, 4.9], [8.83, 10.03, 0.46], [5.82, 1.68, 5.9], [8.44, 1.09, 5.73], [9.01, 5.23, 6.89], [5.42, 7.73, 0.46], [8.13, 0.34, 10.73], [1.46, 11.69, 6.72], [4.73, 10.43, 9.13], [1.16, 2.13, 11.47], [7.5, 4.42, 3.05], [4.63, 11.75, 0.95], [5.87, 2.31, 1.65], [4.14, 8.44, 6.98], [1.94, 0.09, 1.46], [1.96, 7.35, 10.18], [11.91, 4.13, 3.9], [9.19, 10.34, 6.57], [2.35, 2.52, 3.54], [3.33, 5.23, 2.64], [6.67, 10.95, 5.32], [3.59, 0.9, 8.49], [10.53, 1.4, 3.98], [7.45, 2.9, 9.75], [2.2, 3.81, 7.47], [6.86, 6.99, 6.29], [5.19, 3.66, 11.22], [3.9, 5.18, 9.1], [9.54, 1.26, 1.38], [11.32, 7.38, 9.04], [7.48, 7.85, 9.36], [9.11, 5.83, 0.71], [3.54, 10.2, 3.03], [10.91, 3.7, 0.01], [11.1, 3.31, 7.78], [10.7, 8.41, 4.79], [0.13, 11.41, 9.43]], "Ti": [[8.52, 2.84, 7.68], [3.25, 1.87, 6.08], [5.93, 9.87, 2.11], [8.02, 8.73, 4.79], [7.0, 4.16, 5.63], [7.21, 0.18, 1.08], [4.56, 5.65, 6.59], [9.99, 3.82, 2.35], [6.84, 5.42, 8.33], [6.64, 9.34, 7.41], [9.27, 7.93, 11.07], [3.71, 7.73, 2.45], [1.11, 1.68, 8.49], [2.1, 6.89, 7.71], [5.95, 6.41, 4.04], [11.45, 6.31, 11.75], [9.85, 3.34, 5.32], [6.62, 9.83, 10.93], [0.19, 1.74, 2.1], [3.06, 2.91, 10.15], [2.34, 9.8, 8.58], [3.41, 2.32, 1.06], [2.36, 0.03, 10.73], [4.24, 11.15, 6.53], [2.02, 0.06, 4.17], [0.53, 2.16, 5.55], [7.72, 1.97, 3.49], [5.12, 9.07, 4.75], [5.49, 5.02, 1.51], [2.16, 4.57, 5.13], [9.25, 7.73, 7.53], [11.61, 9.42, 7.46]], "Zr": [[4.87, 3.46, 4.01], [1.11, 4.4, 1.41], [5.43, 0.88, 10.66], [0.65, 6.74, 3.67], [11.23, 11.56, 0.22], [8.01, 3.18, 0.3], [8.78, 11.05, 3.26], [1.95, 9.24, 5.48], [4.69, 7.71, 9.46], [0.19, 9.11, 11.0], [0.74, 4.67, 9.66], [7.08, 0.18, 8.04], [5.0, 0.42, 3.61], [5.24, 3.02, 8.11], [10.46, 8.38, 1.92], [3.46, 9.41, 11.82], [9.22, 6.19, 4.25], [9.47, 10.38, 9.41], [1.07, 9.71, 2.3], [10.35, 1.95, 10.08], [6.84, 5.87, 11.08], [11.59, 5.92, 6.64], [11.36, 10.97, 4.76], [3.43, 5.81, 11.74], [9.6, 5.15, 9.64], [7.65, 7.72, 1.85], [10.57, 0.58, 7.23]]}}, "density": {"method": "The volume that VASP's r²SCAN gave after the learned potential's quench.", "known_error": "Against 31 measured amorphous metals it was 3% high on average, and its root-mean-square error in a change was 9%.", "g_per_cm3": 11.0}, "resistivity": {"method": "Calculated by the Kubo–Greenwood formula, in r²SCAN without spin, by our plane-wave PAW DFT code, at 500 eV on a shifted 3×3×3 mesh. The formula's delta function is broadened to a half-width of 0.1 eV at 1/e of its height. The conductivity is averaged over the axes. The structure is VASP's relaxed one, with no thermal motion, so the temperature enters only by the Fermi function. Spin–orbit coupling, localisation beyond the cell, and a real sample's impurities, voids and surfaces are left out.", "known_error": "It narrowly missed our bar on 93 measured amorphous metals with under 40% of Mn, Fe and Co. It was about 10% low on average, and the root-mean-square error of the logarithm was 26% (32% among films), against 53% for one constant. By a split made afterwards, the 71 that are based on transition metals give 21% against 28%, with 83% of clearly different pairs in the right order, where our bar is 85%. All ten that measure over 300 µΩ cm came out at 0.4 to 0.7 of that. Only one of the 93 held nitrogen, and none was a boride or phosphide of an early transition metal.", "cautions": ["Some of these results are doubtful; see the notes after them."], "at_300_k_microohm_cm": 200.0, "at_other_broadenings_microohm_cm": {"0.05 eV": 203.0, "0.2 eV": 190.0, "0.4 eV": 180.0}, "notes_on_the_results": {"cautions": ["In this cell, the program found no broadening at which the conductivity is level at 300 K.", "Among the checked alloys that were calculated at 100 to 200 µΩ cm, one constant did as well as this method (22%), so a small difference from another such alloy may not be real."]}}, "density_of_states": {"method": "Our sums over the same levels, in r²SCAN without spin, by our plane-wave PAW DFT code, each broadened by exp(−x²/s²) with s = 0.15 eV, and counting both spins.", "known_error": "It wasn't checked against measurements. A measured Sommerfeld coefficient is larger than the bare one, by the electrons' coupling to vibrations and spins.", "at_the_fermi_level_per_ev_and_atom": 0.82}, "run_times": ["r²SCAN ground state and Kubo–Greenwood sums in our DFT code (97 atoms): 373 s on 16 vCPUs (AMD EPYC)."]}